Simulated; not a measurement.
{"formula": "NiIr3", "space_group": "Pmmm", "property": "electric field gradients and quadrupole couplings", "method": {"name": "r²SCAN", "program": "our DFT code", "known_error": "These runs use our DFT code's usual PAW data, as the ground state did."}, "notes": ["The gradients are for atoms at rest. Vzz is the tensor's principal value of largest size. A coupling is the size of eQVzz/h, for the isotope's tabulated quadrupole moment Q (Stone, IAEA, INDC(NDS)-0833, 2021). A site's number counts its element's sites in the structure's order.", "Spin–orbit coupling is left out, which can move the gradients at and beside Ir. In our tests it moved some heavy elements' by next to nothing, and Bi's in Bi₂Se₃ by over half.", "The gradients are those of the magnetic state, whose order, uneven filling of the orbitals or slight distortion can give a site a gradient or an asymmetry that the structure's symmetry forbids. Where it makes a site's atoms differ, the largest is given. An NQR line leaves out the hyperfine field of that order, which would split it."], "caution": "Some of these results are doubtful; see the notes after them.", "structure": {"cell": {"a": 2.698, "b": 3.738, "c": 5.311}, "sites": [["Ni", "1a", 0, 0, 0], ["Ir", "1c", 0, 0, 0.5], ["Ir", "2t", 0.5, 0.5, 0.2435]], "relaxed_in": "r²SCAN", "starting_structure": "a calculated one from the Alexandria database"}, "values": {"sites": {"Ni": {"Vzz_1e21_V_per_m2": -2.66, "asymmetry": 0.31, "isotope": "61Ni", "quadrupole_coupling_size_MHz": 10.4, "highest_NQR_line_MHz": 5.29}, "Ir1": {"Vzz_1e21_V_per_m2": 3.27, "asymmetry": 0.15, "Vzz_axis": "along a (towards a neighbouring Ir)", "isotope": "191Ir", "quadrupole_coupling_size_MHz": 64.5, "highest_NQR_line_MHz": 32.4}, "Ir2": {"Vzz_1e21_V_per_m2": 4.73, "asymmetry": 0.5, "Vzz_axis": "along b", "isotope": "191Ir", "quadrupole_coupling_size_MHz": 93.4, "highest_NQR_line_MHz": 48.6}}}, "ground_state": {"method": "r²SCAN", "program": "our DFT code", "energy_above_hull_meV_per_atom": 25, "magnetic_order": "antiferromagnetic"}, "notes_on_the_results": {"notes": ["By Löwdin's projections in our DFT code, Ir1's d orbitals hold 7.83 electrons, and dxy + dx²−y² − (dxz + dyz)/2 − dz² is +0.07, with z along the axis of Vzz; Ir2's d orbitals hold 7.91 electrons, and dxy + dx²−y² − (dxz + dyz)/2 − dz² is −0.03, with z along the axis of Vzz. These counts move charge from anions to cations, so they compare only between sites with like neighbours, and to about 0.03 electron. A positive imbalance makes Vzz more positive, but uneven p orbitals, which aren't counted, often outweigh it.", "The gradient at Ir1 and Ir2 is less sure than the known error says.", "The gradient at Ni is less sure than the known error says. In our repeats of gradients over 0.3 × 10²¹ V/m² that passed our other checks, our DFT code's and VASP's sizes differed by over a quarter at 17 of 48 sites of Ni, against 4% of the sites of most other elements.", "At Ni, a coarser mesh of k-points may change the gradient by up to a quarter, or by 0.04 × 10²¹ V/m² where it is small.", "The remaining notes are on the crystal's structure and ground state.", "Another structure of this formula, one from the Materials Project in space group I4/mmm, lies 6 meV per atom below the crystal.", "DFT often gives a metal weak moments that the real one lacks, so this one's may not be real."]}, "run_times": {"this_property": ["Our DFT code, r²SCAN single point with electric field gradients (8 atoms, 3,630 k-points, spin-polarised): 92 s on 16 vCPUs (Intel Xeon).", "Our DFT code, r²SCAN single point with electric field gradients on a coarser k-mesh as a check (8 atoms, 1,728 k-points, spin-polarised): 3.4 min on 16 vCPUs (Intel Xeon).", "Our DFT code, r²SCAN single point (8 atoms, 1,944 k-points, spin-polarised): 77 s on 16 vCPUs (AMD EPYC).", "Together these used 99 vCPU-minutes."]}}